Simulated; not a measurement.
{"formula": "Mg2TiO4", "space_group": "P4_122", "property": "barrier to an ion's migration", "of": {"ion": "O", "charge": -2, "mechanism": "vacancy", "path": "the easiest"}, "method": {"name": "r²SCAN in a supercell, on paths from nudged elastic bands in the learned potential PET-MAD", "program": "The DFT code, with UPET 0.3.1 and ASE 3.30 for the paths", "known_error": "For doubly charged ions in crystals without moments we have compared only four barriers with measurements, which plain r²SCAN missed by 0.1 to 0.3 eV, three of them too low."}, "notes": ["The barrier is the least energy, above the lowest form of one isolated vacancy, at which the hops that were found join into an endless path. The energy to make the vacancy, its binding to other defects, and zero-point motion are left out.", "The supercell has 56 atoms and repeats every 8.5 Å, with the crystal's lattice held. The vacancy is made by removing O²⁻, against a uniform background charge, so no polaron goes with it.", "The potential's own figures come from structures that the learned potential PET-MAD relaxed and DFT didn't. The potential was trained on r²SCAN, and has no notion of charge.", "Within one search, any second potential only recalculates the energies, with no atom moved, and its figures aren't given here.", "An element's sites are numbered in the order in which the structure lists them.", "The search follows a limited number of forms and hops, and can miss a lower path.", "Fixed settings of the search for hops, unless a run says otherwise: BFGS relaxes the defect's forms to 0.015 eV/Å or for 150 steps, whichever comes first. Each hop is first relaxed halfway along, in up to 5 of the roomiest ways past the atoms in between. Only hops that may bear on a barrier, and a few more, get a band, by one of those ways. Another way gets one only if its middle lies below that band's top, so a lower way can be missed. A band starts with 5 to 9 images between its ends, and has springs of 1 eV/Å² and the improved tangent. FIRE moves it to 0.3 eV/Å or for 25 steps, and then, with its top image climbing and looser limits for the others, to 0.04 eV/Å or for 80 steps. A band that passes a resting place is split there. A top image that hasn't settled is then moved on its own, by BFGS. A hop is given up if its ends relax to other places, if over 0.12 eV/Å is left on its top image, or if an atom jumps over 2.2 Å between images. In a larger cell BFGS relaxes each form and saddle to 0.01 eV/Å or for 110 steps, with a saddle kept from moving along its unstable mode, or along its band if none is found. It counts as lost there if its fastest atom's distance to one of its 4 nearest neighbours changes by over 0.3 Å. Any band still running 120 minutes into the search is stopped, and so is any relaxation at 180 minutes.", "Fixed settings of the denser bands in PET-MAD: up to 12 hops that still have no saddle, and may decide the easiest path or the barrier that was asked for, get such bands from two starts, and keep the lower. Those have 7 to 35 images between their ends, whatever number the run has set, and springs of 5 eV/Å². FIRE moves them whole for up to 250 steps, and only then do their top images climb, by BFGS. They are given up 220 minutes into the search, and in this potential the search's other two limits on time are 180 minutes longer than usual.", "Fixed settings of DFT's correction of a hop: it takes up to 10 quasi-Newton steps, which start from the potential's force constants and move no atom over 0.2 Å. They end once the next is predicted to change the energy by under 0.02 eV, or 0.06 after the last that is allowed, and that change is added. A saddle whose first forces reach 0.15 eV/Å (rms) is also tested by a step off it, if any step is left.", "The remaining notes are on the crystal's structure and ground state.", "In a wide-gap oxide of Ti, V, Nb, Ta, Mo or W, the gap in r²SCAN is typically 0 to 15% below the measured edge of absorption, by our tests."], "caution": "Some of these results are doubtful; see the notes after them.", "structure": {"cell": {"a": 5.978, "c": 8.396}, "sites": [["Mg", "4a", 0, 0.2485, 0], ["Mg", "4c", 0.2521, 0.2521, 0.375], ["Ti", "4b", 0.5, 0.2365, 0], ["O", "8d", 0.0266, 0.2627, 0.7523], ["O", "8d", 0.2607, 0.4831, 0.9834]], "relaxed_in": "r²SCAN", "starting_structure": "a calculated one from the Materials Cloud three-dimensional crystals database, as copied in the data set Massive Atomic Diversity"}, "values": {"barrier_eV": 0.72, "path_crosses_the_crystal": "along c", "hops_calculated_in_DFT": [{"between": "O1 and O1", "length_Å": 2.84, "direction": "along a", "saddle_above_the_lowest_form_eV": 0.61}, {"between": "O2 and O1", "length_Å": 2.86, "direction": "along ⟨111⟩", "saddle_above_the_lowest_form_eV": 0.7}, {"between": "O2 and O2", "length_Å": 2.88, "direction": "in the ac plane", "saddle_above_the_lowest_form_eV": 0.72}, {"between": "O2 and O2", "length_Å": 2.92, "saddle_above_the_lowest_form_eV": 0.85}, {"between": "O1 and O1", "length_Å": 3.14, "direction": "along a", "saddle_above_the_lowest_form_eV": 1.14}, {"between": "O1 and O1", "length_Å": 3.06, "saddle_above_the_lowest_form_eV": 1.2}], "energy_above_the_lowest_form_eV": {"O2": 0.0, "O1": 0.03}, "neighbours_of_the_moving_ion": {"at_the_limiting_saddle": "1 Ti at 1.88 Å and 2 Mg at 2.07 Å", "nearest_other_atom_there": "O at 2.59 Å", "nearest_Ti_there_had_they_not_moved": "1.81 Å", "nearest_Ti_when_it_is_on_its_lattice_site": "2 at 1.97 to 2.06 Å"}, "by_the_learned_potential_alone": {"barrier_without_size_correction_eV": null, "energies_along_the_limiting_hop_without_size_correction_eV": [0.12, 0.61, 1.22, 1.46, 1.21, 0.6, 0.13], "limiting_hop_bows_by_Å": 0.4}}, "ground_state": {"method": "r²SCAN", "program": "dft", "energy_above_hull_meV_per_atom": 5, "magnetic_order": "none"}, "notes_on_the_results": {"notes": ["As the potential relaxes it in this supercell, without DFT, the vacancy is lowest at O1. It is 0.12 eV higher at O2.", "The potential's figures are counted from its own lowest form, which it puts 0.12 eV below the one that is lowest in r²SCAN.", "The barrier isn't corrected for the strain between the defect and its periodic copies, which is often worth 0.1 eV. The potential's correction, from a cell of 280 atoms (15.8 Å), wasn't applied, since the potential misses r²SCAN's energy for a form or saddle here by over 0.2 eV. With the larger cell's energies, the potential's own barrier would go from 1.46 to 1.03 eV. No elastic band was run there, and its forms and saddles were only relaxed again, so one of them may have turned into another. By a sum over point charges, the charge's interaction with its copies makes the barrier too high by about 0.8 eV divided by the static permittivity, which wasn't calculated.", "On the potential's vacancy and saddle, r²SCAN found forces of 1.02 eV/Å (rms). Relaxing them in r²SCAN moved atoms by up to 0.63 Å. That took 5 steps for the vacancy and 2 steps for the saddle.", "Of 22 candidate hops, the potential has a finished band for 9. The search dropped 1 of the 22 beforehand, for lying over about 8 eV halfway or for sliding to another resting place. With no correction for the cell's size, it has the limiting hop's top at 1.46 eV. The lowest hops that this calculation left to the potential are one from O2 to O1, of 3.10 Å, with its top at 2.04 eV; one from O2 to O2, of 3.13 Å in the ac plane, at 2.05 eV; one from O2 to O2, of 2.62 Å along ⟨111⟩, at 2.25 eV. Those with no finished band include one from O2 to O1, of 2.73 Å along a, whose roughly relaxed middle lies at 2.61 eV.", "Joining hops into one network in all three directions takes 1.14 eV, by a calculation that rests partly on structures which only the potential relaxed.", "The potential's own barrier has no value, since the top of a hop that may decide the barrier changes from 1.46 to 1.03 eV between supercells of 56 and 280 atoms. Taken as they stand, its energies give 1.46 eV in this supercell."]}, "run_times": {"this_property": ["The learned potential PET-MAD, relaxations and nudged elastic bands for a vacancy's hops, then single points of the smaller cell in PET-OMat (55 atoms, at least 9 paths, minima and saddles relaxed again with 279 atoms): 8.1 min on 16 vCPUs (AMD EPYC).", "The learned potential PET-MAD, finite-difference Hessian to precondition DFT's steps, 8 runs (55 atoms): 31 to 70 s each on 4 vCPUs, summing to 6.8 min.", "r²SCAN single point, 41 runs (55 atoms, 1 k-point, charged cell): 11 to 17 s each on 4 vCPUs (AMD EPYC), summing to 9.8 min.", "Together these used 3.3 vCPU-hours."]}}